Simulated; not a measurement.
{"subject": "Diffusion of one Ta adatom on Cu(100) under 3% of biaxial compression", "series": ["Adatoms on Cu(100) under 3% of biaxial compression, in which the adatom changes", "Ta adatoms on Cu(100), under strain, in which the biaxial strain changes"], "substrate": "The cell has Cu₈₀ and one adatom, in 9.77 × 9.77 Å at 90°, and is 22.6 Å high. It was cut from the fcc crystal (a = 3.561 Å in r²SCAN+rVV10), with close-packed rows along x, and its lowest 32 atoms are held. The clean slab was relaxed in each semilocal method, also from one random shake, which found nothing lower by over 0.02 eV. No other reconstruction was tried, whatever the real face does.", "method": {"r²SCAN+rVV10": "Plane-wave PAW in the DFT code, with a cutoff of 450 eV (the middle of a smooth one), 3 × 3 k-points centred on Γ, Gaussian smearing of 0.15 eV extrapolated to zero, and a dipole correction. Spin is collinear, with a free moment. Each site and saddle is converged to 0.03 eV/Å on DFT's own forces, and each saddle's DFT curvature along its path is negative or nearly zero, unless a doubt says otherwise. Forces had an SCF tolerance of 1e-6 eV an atom, which is looser than the default. Each energy had the default, and the program's search for lower electronic states.", "PBEsol": "Converged in the same way at its own lattice constant (+0.1%), with a cutoff of 420 eV. Its points began at r²SCAN+rVV10's, and it had no search of its own for other sites or paths.", "RPBE": "Converged in the same way at its own lattice constant (+3.2%), with a cutoff of 420 eV. Its points began at r²SCAN+rVV10's, and it had no search of its own for other sites or paths.", "search": "The learned potential PET-MAD-S v1.6.0, corrected to this case's 21 r²SCAN+rVV10 points, proposed the structures. From 3 unlike places it found 1 site and traced 1 path between sites, and 2 exchanges with one surface atom, of which DFT followed the lowest if it came within about 0.6 eV of the hops. Every energy here is DFT's, but which sites a saddle joins, and the stability of each point in other directions, rest on that corrected potential.", "left_out": "The energies have no zero-point or thermal part, and no spin–orbit coupling. The cell is neutral, and the surface has no defects but those named."}, "known_errors": ["No measurement on a strained, capped, alloyed or partly covered metal was compared. Against 87 measured barriers on flat faces, mostly of metals, r²SCAN+rVV10's median error is 26% (0.08 eV), more often too high than too low, which misses our mark of 20%. Between cases that share an adatom or a substrate and differ by over 0.1 eV, it has the right order in 169 of 186 pairs, with a mean error of 47% of the mean difference. The measurements have errors too, and those of different laboratories sometimes differ severalfold. On the 67 that all three have, the median errors are 25% in r²SCAN+rVV10, 26% in PBEsol and 19% in RPBE.", "Against 26 measured adsorption energies of metal atoms, nearly all on metals, r²SCAN+rVV10's median error is 26% (0.53 eV; always guessing the measured median gives 15%), and it binds too strongly in 21. That misses our mark of 10%.", "A harder search from other starts, begun on another potential, was made for 24 random cases of this sort. It changed none of 31 barriers by over 0.03 eV, and 2 more had a value in only one of the searches. Rearranged structures are only met by chance, and it met one over 0.1 eV below the usual search's lowest in 1 of those cases. In one its lowest site was 1.6 eV (20%) higher.", "In 15 random cases on flat metals, two more layers with a finer k-mesh and more vacuum changed barriers by a mean of 0.01 eV (2% of their mean size) and at most 0.03 eV, and adsorption energies by a mean of 0.04 eV (1% or less of their mean size) and at most 0.14 eV. In 1 case the larger cell gave no barrier. In one more the two cells' lowest sites were unlike structures, 2.8 eV apart.", "In 11 random cases on flat metals, a wider cell changed barriers by a mean of 0.01 eV (3% of their mean size) and at most 0.07 eV, and adsorption energies by a mean of 0.04 eV (1% of their mean size) and at most 0.11 eV. In one more the two cells' lowest sites were unlike structures, 1.1 eV apart."], "meanings": "An adsorption energy is from the clean slab and the free atom, and is negative where the atom binds. A barrier for hopping is the highest saddle on the lowest route that was found from the adatom's lowest site to a copy of it, less that site's energy. A structure counts as rearranged, and not as a site, if an atom of the slab has left its place, or if the adatom lies over 2 Å below where it would touch the slab from above (by covalent radii).", "energies_eV": {"barrier for hopping, in the easiest direction": {"r²SCAN+rVV10": 0.675, "PBEsol": 0.775, "RPBE": 0.69}, "adsorption energy": {"r²SCAN+rVV10": -4.55, "PBEsol": -5.209, "RPBE": -3.84}, "energy after an exchange, from the adatom's lowest site": {"r²SCAN+rVV10": -1.476}}, "not_found": ["The barrier for exchange with a surface atom isn't given in r²SCAN+rVV10, PBEsol and RPBE, as r²SCAN+rVV10's lowest route slides a whole endless row of the surface, which only so small a cell allows. That route's top lies 0.70, 0.67 and 0.49 eV above the site."], "agreement_between_methods": ["The barrier for hopping spans 0.100 eV among these 3 methods, or 14% of their mean size.", "The adsorption energy spans 1.369 eV among these 3 methods, or 30% of their mean size.", "They agree on the sign of each energy that more than one of them gives."], "rates_per_second": {"about": "At 25, 100, 250 and 400 °C, for crossing one copy of that saddle from the site that its barrier counts from, by transition-state theory with no tunnelling or recrossing. Every method takes r²SCAN+rVV10's prefactors, which treat the adatom alone, on a held slab, as a quantum harmonic oscillator. The prefactors haven't been checked against measurements, and an error of 0.1 eV in a barrier changes a rate 49-fold at 25 °C and 5.6-fold at 400 °C.", "hopping, in the easiest direction": {"prefactor": "2.7e12, 2.7e12, 2.7e12, 2.7e12 (from vibrations of 2.7, 2.7 and 3.7 THz at the site, and 2.7 and 3.8 THz across the saddle)", "r²SCAN+rVV10": "1.0e1, 2.0e3, 8.4e5, 2.4e7", "PBEsol": "2.1e-1, 9.1e1, 9.1e4, 4.2e6", "RPBE": "5.8e0, 1.3e3, 6.0e5, 1.8e7", "fastest_over_slowest": "49, 22, 9.2, 5.6"}}, "routes_in_r²SCAN+rVV10": {"barrier for hopping, in the easiest direction": "Routes of this height span the whole plane. On the corrected potential one of them has 1 move, of 2.4 Å, and advances by (0.0, 2.4) Å."}, "sites_and_saddles_in_r²SCAN+rVV10": {"lowest site": {"place": "a fourfold hollow", "nearest_neighbours_A": "4 Cu at 2.45", "height_over_the_clean_slab's_outermost_atom_A": 1.72, "most_displaced_atom_of_the_slab": "Cu, by 0.07 Å", "adatom's_Bader_charge_e": 0.68, "adatom's_Hirshfeld_moment_muB": 1.34, "cell's_moment_muB": 1.65, "change_in_the_work_function_eV": -0.75, "atoms_around_the_adatom_A": "Ta 0.00 0.00 0.00; Cu 1.26 -1.26 -1.69; Cu -1.26 1.26 -1.69; Cu -1.26 -1.26 -1.69; Cu 1.26 1.26 -1.69; Cu 0.00 0.00 -3.54"}, "saddle of the hop": {"energy_over_the_lowest_site_eV": 0.675, "place": "a bridge", "nearest_neighbours_A": "2 Cu at 2.35", "height_over_the_clean_slab's_outermost_atom_A": 1.76, "most_displaced_atom_of_the_slab": "Cu, by 0.20 Å", "adatom's_Bader_charge_e": 0.62, "adatom's_Hirshfeld_moment_muB": 1.96, "cell's_moment_muB": 2.47, "change_in_the_work_function_eV": -0.62, "adatom's_rough_share_of_the_motion_along_the_path": 0.9, "atoms_around_the_adatom_A": "Ta 0.00 0.00 0.00; Cu 1.34 0.00 -1.93; Cu -1.34 0.00 -1.93; Cu 1.20 -2.37 -1.63; Cu -1.21 2.37 -1.63; Cu 1.20 2.38 -1.63; Cu -1.21 -2.38 -1.63; Cu 0.00 -1.24 -3.61; Cu 0.00 1.24 -3.61; Cu 3.69 0.00 -1.77; Cu -3.69 0.00 -1.77"}, "saddle of the exchange, whose barrier isn't given": {"nearest_neighbours_A": "1 Cu at 2.34, 2 Cu at 2.41, 1 Cu at 2.72, 1 Cu at 2.73", "height_over_the_clean_slab's_outermost_atom_A": 1.59, "most_displaced_atom_of_the_slab": "Cu, by 1.84 Å, with its neighbours 2 Cu at 2.27, 1 Ta at 2.34 Å", "adatom's_Bader_charge_e": 0.83, "adatom's_Hirshfeld_moment_muB": 1.08, "cell's_moment_muB": 1.34, "change_in_the_work_function_eV": -0.37, "adatom's_rough_share_of_the_motion_along_the_path": 0.03, "atoms_around_the_adatom_A": "Ta 0.00 0.00 0.00; Cu -2.25 0.00 -0.62; Cu 1.21 1.29 -1.63; Cu 1.21 -1.29 -1.63; Cu -1.18 -2.12 -1.25; Cu -1.18 2.12 -1.24; Cu -0.12 0.00 -3.30; Cu 3.59 -1.21 -1.61; Cu 3.58 1.21 -1.61; Cu 1.00 3.67 -1.57; Cu 1.00 -3.67 -1.57; Cu -2.50 0.00 -3.31; Cu 2.36 0.00 -3.43"}, "end of the exchange": {"energy_over_the_lowest_site_eV": -1.476, "nearest_neighbours_A": "1 Cu at 2.50, 1 Cu at 2.51, 1 Cu at 2.54, 2 Cu at 2.57, 1 Cu at 2.58, 2 Cu at 2.65, 1 Cu at 2.74", "height_over_the_clean_slab's_outermost_atom_A": 0.21, "most_displaced_atom_of_the_slab": "Cu, by 2.54 Å, with its neighbours 2 Cu at 2.41, 1 Cu at 2.43, 1 Ta at 2.54 Å", "place": "in the place of the atom that it pushed out", "adatom's_Bader_charge_e": 1.12, "adatom's_Hirshfeld_moment_muB": 0.0, "change_in_the_work_function_eV": -0.17, "atoms_around_the_adatom_A": "Ta 0.00 0.00 0.00; Cu 2.49 0.22 -0.19; Cu -0.22 -2.49 -0.19; Cu -1.42 1.41 1.56; Cu -0.16 2.56 -0.15; Cu -2.56 0.15 -0.15; Cu 1.09 -1.10 -2.07; Cu 1.11 1.34 -2.00; Cu -1.35 -1.11 -2.00; Cu -1.32 1.32 -2.01; Cu 2.18 -2.19 -0.16; Cu 2.26 2.62 -0.17; Cu -2.63 -2.27 -0.17; Cu -2.62 2.61 -0.17; Cu -0.13 0.12 -3.88"}}, "clean_surface": {"work_function_eV": {"r²SCAN+rVV10": 4.7, "PBEsol": 4.73, "RPBE": 4.38}, "top_layer's_d_band_centre_from_the_Fermi_level_eV": {"r²SCAN+rVV10": {"Cu": -2.59}}}, "free_atom": {"moment_muB": {"r²SCAN+rVV10": 3.0, "PBEsol": 3.0, "RPBE": 3.0}}, "notes_on_the_results": {"doubts": ["The methods give the adatom unlike spins at its lowest site, with 1.3 μB in r²SCAN+rVV10, 0.2 μB in PBEsol and 1.1 μB in RPBE."]}, "run_times": ["r²SCAN+rVV10 relaxation of a bulk metal in the DFT code (1 atoms): 8 s on 8 vCPUs (AMD EPYC).", "r²SCAN+rVV10 relaxation of a clean slab (80 atoms): 342 s on 16 vCPUs (AMD EPYC).", "search for sites and paths on the learned potential PET-MAD-S v1.6.0 (81 atoms): 228 s on 8 vCPUs (AMD EPYC).", "r²SCAN+rVV10 single points that steer the search in the DFT code, 5 runs (81 atoms): 12 to 17 s each on one H100.", "search for sites and paths on the learned potential PET-MAD-S v1.6.0, corrected to the DFT points so far, 4 runs (81 atoms): 165 to 335 s each on 8 vCPUs (AMD EPYC).", "r²SCAN+rVV10 points that settle a minimum, and its search for lower states, in the DFT code, 3 runs (81 atoms): 49 to 85 s each on one H100.", "r²SCAN+rVV10 points that settle a saddle, and its search for lower states, in the DFT code, 2 runs (81 atoms): 38 to 68 s each on one H100.", "r²SCAN+rVV10 single point of a clean slab, with the search for lower states, in the DFT code (80 atoms): 438 s on 16 vCPUs (AMD EPYC).", "r²SCAN+rVV10 states of a free atom in the DFT code (1 atoms): 49 s on 8 vCPUs (AMD EPYC).", "r²SCAN+rVV10 single points for the adatom's vibrations in the DFT code, 2 runs (81 atoms): 37 to 44 s each on one H100.", "PBEsol relaxation of a bulk metal in the DFT code (1 atoms): 7 s on 8 vCPUs (AMD EPYC).", "PBEsol relaxation of a clean slab, 2 runs (80 atoms): 25 to 311 s each on 16 vCPUs (AMD EPYC).", "PBEsol single point of a clean slab, with the search for lower states, in the DFT code (80 atoms): 374 s on 16 vCPUs (AMD EPYC).", "PBEsol states of a free atom in the DFT code (1 atoms): 16 s on 8 vCPUs (AMD EPYC).", "PBEsol points that settle a minimum, and its search for lower states, in the DFT code (81 atoms): 54 s on one H100.", "PBEsol points that settle a saddle, and its search for lower states, in the DFT code, 2 runs (81 atoms): 44 to 48 s each on one H100.", "RPBE relaxation of a bulk metal in the DFT code (1 atoms): 6 s on 8 vCPUs (AMD EPYC).", "RPBE relaxation of a clean slab, 2 runs (80 atoms): 24 to 335 s each on 16 vCPUs (AMD EPYC).", "RPBE single point of a clean slab, with the search for lower states, in the DFT code (80 atoms): 317 s on 16 vCPUs (AMD EPYC).", "RPBE states of a free atom in the DFT code (1 atoms): 17 s on 8 vCPUs (AMD EPYC).", "RPBE points that settle a minimum, and its search for lower states, in the DFT code (81 atoms): 45 s on one H100.", "RPBE points that settle a saddle, and its search for lower states, in the DFT code, 2 runs (81 atoms): 55 to 59 s each on one H100."]}